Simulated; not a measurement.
{"formula": "Ce3Ag4Sn4", "space_group": "Immm", "property": "Bader charges", "method": {"name": "r²SCAN, with Bader's analysis of the density", "program": "our DFT code", "known_error": "In our tests on over 100 crystals, our DFT code's and VASP's mean charges of an element differed by 0.01 e in the median, and by about 0.3 e at most, in perchlorates, where our DFT code's match a calculation with all the electrons."}, "notes": ["Sites are numbered by element in the order of the structure's list, and are given only where an element's atoms differ by 0.05 e or more.", "A Bader charge is not an oxidation state: in a salt it's usually smaller, and in an alloy it also counts how the atoms share the space.", "Our own script averages the atoms' charges, and gives any maximum of the density on a bond between two like atoms of a non-metal or metalloid to those atoms.", "The values leave out spin–orbit coupling.", "The remaining notes are on the crystal's structure and ground state.", "r²SCAN leaves the 4f electron of trivalent Ce at the Fermi level, which can make an insulator a metal. A partly filled 4f shell has several states in r²SCAN, and a calculation can end in one that is up to 0.1 eV per atom above the lowest.", "r²SCAN can give a metal moments that are too large, or that the real one lacks, and can choose the wrong order."], "caution": "Some of these results are doubtful; see the notes after them.", "structure": {"cell": {"a": 4.717, "b": 7.391, "c": 15.652}, "sites": [["Ce", "2a", 0, 0, 0], ["Ce", "4j", 0.5, 0, 0.3689], ["Ag", "8l", 0, 0.3073, 0.3311], ["Sn", "4h", 0, 0.193, 0.5], ["Sn", "4i", 0, 0, 0.2161]], "relaxed_in": "r²SCAN", "starting_structure": "a calculated one from the Materials Project"}, "values": {"mean_charges_e": null}, "ground_state": {"method": "r²SCAN", "program": "our DFT code", "energy_above_hull_meV_per_atom": 0, "magnetic_order": "antiferromagnetic"}, "notes_on_the_results": {"notes": ["A run for this analysis departs from the ground state's: a moment differs by 2.11 μB. So one of the two isn't converged, or they are in different states. For that reason its figures, which follow, don't count as the crystal's values.", "Bader charges, in e, as each element's mean: Ce +1.46, Ag −0.45 and Sn −0.64.", "Where an element's atoms differ, their charges by site are: Sn1 −0.89 and Sn2 −0.39.", "The atoms' regions have mean volumes, in Å³, of: Ce 23.4, Ag 22.0 and Sn 28.7."]}, "run_times": {"this_property": ["Our DFT code, r²SCAN single point with Bader charges, with its SCF unconverged (22 atoms, 192 k-points, spin-polarised): 8.7 min on 16 vCPUs (AMD EPYC).", "Our DFT code, r²SCAN single point with Bader charges (22 atoms, 192 k-points, spin-polarised): 13 min on 32 vCPUs (AMD EPYC).", "Together these used 9.4 vCPU-hours."]}}